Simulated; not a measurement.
{"material": "amorphous SiO₂/largely crystalline HfO₂ with an oxide layer of 75% Rb and 25% U", "family": "dipole layers between amorphous silica and largely crystalline hafnia", "design": {"dopant": "Rb", "codopant": "U", "share": 25}, "added_cations_1e14_per_cm2": {"Rb": 5.44, "U": 1.81}, "method": "Learned potentials made this structure. NEP89 quenched the two films, and PET-MAD relaxed them, and then, with every mass set to 25 u, melted the middle of the stack at 5000 K, held it at 3200 K for 4.5 ps, cooled it to 1400 K in 9 ps and then to 100 K, and relaxed it. r²SCAN at 500 eV (PAW, Γ point, dipole correction) then relaxed it for up to 12 steps, towards 0.12 eV/Å. Atoms tagged 0 stayed where the potentials put them, and those tagged 2 moved as one body. The undoped stacks' and crystalline oxides' values were calculated beforehand in the DFT code, with the same PAW files. A threshold shift is the vacuum step of a blank, which is the same stack with a layer of HfO₂, less this stack's.", "check_against_measurements": "This method missed its check: for six elements, differences between mean shifts were 0.32 V off, where 0.25 was allowed and predicting no change gives 0.44. That supports a large change's direction, and not its size. The other quantities are unchecked. No measured shift was compared for Rb. No measured shift was compared for U.", "limits": "There is no silicon channel, gate metal or fixed charge, and the layer was put at the interface by hand. The potentials have no explicit long-range electrostatics. PET-MAD's energies favour large dipoles more than r²SCAN's do, so it probably exaggerates differences between layers. The slab's free faces can set its gap. The melt's height is fixed by an assumed volume for each oxide, which the added thickness mostly repeats.", "note": "This is one small glass. Its step scatters from glass to glass by 0.6 to 1.2 V, depending on the layer, so only the mean of many is a prediction. A state's shares are as the DFT code divides it among the atoms, and another division would give other shares.", "zero_of_the_shifts": "The blank only adds HfO₂ to HfO₂, which should shift nothing, yet its vacuum step lies 0.26 ± 0.05 V from that of the stack with no layer, for an unknown cause. So the zero of these shifts is unsure by about that much, and those from the blank were mostly more negative than the measured ones.", "threshold_shift_of_all_cells_V": {"mean": -1.321, "standard_error": 0.109, "cells": 113, "mean_from_the_stack_with_no_layer": -1.048}, "r2SCAN": {"vacuum_step_hafnia_less_silica_eV": -0.601, "slab_gap_eV": 2.132, "highest_filled_state_shares": {"O": 0.94, "Si": 0.0, "Hf": 0.05, "Rb": 0.0, "U": 0.0}, "lowest_empty_state_shares": {"O": 0.1, "Si": 0.0, "Hf": 0.0, "Rb": 0.0, "U": 0.9}, "threshold_shift_V": -0.374, "largest_force_left_eV_per_angstrom": 0.069, "dopants": {"Rb": {"effective_coordination_number": 5.88, "oxygen_bond_angstrom": 2.954, "share_of_its_oxygens_on_Si": 0.6, "share_of_its_oxygens_on_Hf": 0.3}, "U": {"effective_coordination_number": 4.53, "oxygen_bond_angstrom": 2.035, "share_of_its_oxygens_on_Si": 0.09, "share_of_its_oxygens_on_Hf": 0.64}}, "Si_O_Si_bridges": 46, "oxygens_on_one_Si": 4, "O_O_bonds": 0}, "structure_from_the_learned_potentials": {"cell_angstrom": [10.5, 10.5, 30.0], "elements": "O O O O O O Si O Si Si Si O O O O O Si Si Si O O O O O O Si Si Si O O O Si O O O O Si O O O O Si O O O O Si Si O O Si Si O O Si O O O O O Si Si Si Si O O O Si O O O Si O O Hf O O Hf O Hf O O O Hf O Hf O O O O Hf O Hf Hf Hf Hf O O O O O O Hf O O O Hf O Hf O O O O Hf O O Hf Hf O O O Hf O O Hf O Hf O O O Hf Hf O O O Hf Hf O O O O Hf O O O Rb U O O Rb O O O Rb Rb O U Rb O Rb O", "tags": "10111001101101000101001001100010000101111001000010001111001111100101010121112212222122111221211121121122211112112222121221122112211122122111222111111111111111111", "positions_angstrom": [[8.033, 2.662, 9.939], [5.072, 6.774, 6.576], [5.355, 6.195, 10.145], [6.952, 4.064, 12.115], [0.767, 8.688, 12.389], [7.881, 7.636, 6.238], [1.552, 8.604, 6.581], [5.202, 8.779, 10.573], [4.148, 5.168, 9.852], [4.148, 9.952, 6.413], [8.383, 0.212, 11.747], [2.9, 5.344, 10.864], [2.979, 3.093, 6.483], [3.839, 2.355, 12.529], [3.766, 5.393, 8.305], [9.77, 1.144, 8.67], [4.413, 2.364, 6.714], [4.627, 8.786, 12.119], [8.202, 1.289, 9.074], [4.517, 3.658, 10.252], [1.189, 4.68, 8.065], [5.832, 3.13, 6.406], [1.931, 0.492, 12.52], [2.469, 7.542, 7.445], [9.342, 5.638, 5.517], [1.381, 5.865, 10.975], [3.331, 0.929, 13.216], [9.357, 4.074, 5.964], [6.7, 7.83, 8.43], [0.802, 9.751, 7.444], [1.134, 6.876, 9.727], [0.252, 5.694, 8.926], [4.373, 0.968, 5.866], [9.897, 6.681, 7.925], [2.63, 5.498, 5.982], [7.454, 7.498, 10.999], [3.447, 0.871, 8.867], [7.991, 1.648, 12.398], [0.914, 9.945, 10.071], [5.966, 1.74, 11.068], [8.131, 7.006, 13.647], [7.42, 2.819, 6.686], [1.883, 1.278, 8.684], [2.107, 7.852, 14.568], [0.444, 3.66, 5.876], [4.423, 2.023, 8.302], [1.805, 4.212, 6.608], [0.62, 0.262, 8.684], [7.788, 9.517, 12.635], [3.784, 10.035, 8.006], [9.432, 7.019, 6.385], [6.34, 7.835, 6.852], [4.419, 10.242, 12.83], [0.121, 4.884, 10.398], [6.194, 7.596, 9.985], [1.256, 6.234, 12.534], [8.34, 2.939, 5.278], [7.462, 1.465, 7.619], [5.748, 7.965, 12.972], [3.677, 0.956, 10.438], [4.474, 2.249, 11.034], [7.386, 7.898, 12.617], [1.885, 7.7, 13.046], [3.541, 6.37, 7.03], [8.438, 3.956, 7.362], [7.953, 0.073, 10.149], [2.795, 9.296, 5.708], [7.236, 2.724, 11.389], [5.598, 9.187, 6.288], [9.963, 0.339, 11.96], [0.24, 7.899, 5.841], [0.85, 10.116, 11.675], [7.791, 3.1, 22.704], [8.993, 3.108, 19.023], [10.133, 4.849, 19.329], [1.298, 8.632, 20.2], [7.79, 10.101, 22.705], [3.952, 1.346, 23.201], [1.328, 1.208, 20.393], [1.287, 6.595, 24.296], [7.834, 1.348, 24.661], [10.319, 6.597, 22.902], [10.318, 3.097, 22.904], [7.736, 10.273, 20.64], [2.581, 4.846, 24.672], [1.287, 3.095, 24.297], [1.037, 4.79, 20.859], [6.426, 1.352, 21.043], [4.746, 1.485, 17.248], [7.834, 4.847, 24.659], [6.541, 3.094, 24.291], [6.103, 3.368, 19.47], [9.204, 4.846, 23.189], [2.125, 3.013, 20.509], [5.109, 1.436, 19.486], [8.01, 9.878, 17.538], [0.141, 1.346, 24.717], [8.641, 4.843, 21.004], [3.641, 6.716, 18.869], [5.394, 1.345, 24.722], [8.831, 6.555, 19.088], [1.427, 1.331, 17.06], [1.287, 10.094, 24.297], [0.14, 4.847, 24.718], [2.54, 6.599, 22.715], [4.422, 4.363, 17.056], [7.602, 6.748, 20.636], [3.643, 4.898, 20.847], [5.084, 8.241, 19.132], [10.317, 10.095, 22.906], [3.702, 8.226, 21.068], [3.774, 1.399, 21.101], [5.065, 10.095, 22.909], [6.541, 6.594, 24.29], [2.582, 1.349, 24.673], [5.394, 8.344, 24.722], [4.688, 4.78, 19.004], [9.204, 1.346, 23.189], [6.502, 8.54, 20.537], [2.539, 3.1, 22.714], [7.792, 6.599, 22.704], [7.785, 2.918, 20.586], [9.867, 4.629, 17.153], [2.582, 8.348, 24.671], [3.953, 8.345, 23.199], [9.009, 8.282, 21.043], [10.099, 8.168, 19.145], [5.394, 4.845, 24.722], [7.833, 8.347, 24.658], [8.972, 1.355, 21.14], [2.344, 6.625, 20.495], [2.533, 10.161, 20.619], [0.14, 8.344, 24.719], [5.065, 3.095, 22.909], [0.884, 6.511, 19.006], [6.541, 10.094, 24.291], [9.205, 8.345, 23.189], [9.512, 8.506, 17.249], [3.33, 1.245, 14.779], [9.132, 10.01, 19.194], [5.066, 6.594, 22.907], [3.952, 4.845, 23.201], [2.539, 10.102, 22.715], [3.566, 2.903, 19.042], [4.043, 10.07, 19.205], [6.478, 1.065, 14.666], [10.279, 2.659, 17.014], [1.949, 3.62, 16.02], [8.654, 0.928, 16.592], [4.848, 5.244, 13.283], [6.31, 8.572, 17.591], [6.764, 0.354, 18.864], [1.057, 3.446, 18.704], [0.385, 10.007, 15.105], [1.982, 6.257, 16.556], [3.251, 7.936, 12.138], [3.247, 2.506, 16.701], [7.711, 6.374, 16.327], [6.074, 6.213, 19.46], [9.415, 4.623, 13.152], [10.05, 2.666, 15.171]]}, "structure_after_r2SCAN": {"cell_angstrom": [10.5, 10.5, 30.0], "elements": "O O O O O O Si O Si Si Si O O O O O Si Si Si O O O O O O Si Si Si O O O Si O O O O Si O O O O Si O O O O Si Si O O Si Si O O Si O O O O O Si Si Si Si O O O Si O O O Si O O Hf O O Hf O Hf O O O Hf O Hf O O O O Hf O Hf Hf Hf Hf O O O O O O Hf O O O Hf O Hf O O O O Hf O O Hf Hf O O O Hf O O Hf O Hf O O O Hf Hf O O O Hf Hf O O O O Hf O O O Rb U O O Rb O O O Rb Rb O U Rb O Rb O", "tags": "10111001101101000101001001100010000101111001000010001111001111100101010121112212222122111221211121121122211112112222121221122112211122122111222111111111111111111", "positions_angstrom": [[7.998, 2.674, 9.914], [5.072, 6.774, 6.576], [5.359, 6.175, 10.144], [6.998, 4.118, 12.111], [0.819, 8.627, 12.404], [7.881, 7.636, 6.238], [1.552, 8.604, 6.581], [5.13, 8.724, 10.601], [4.146, 5.154, 9.849], [4.148, 9.952, 6.413], [8.331, 0.221, 11.75], [2.883, 5.316, 10.847], [2.979, 3.093, 6.483], [3.798, 2.323, 12.529], [3.766, 5.393, 8.305], [9.77, 1.144, 8.67], [4.413, 2.364, 6.714], [4.59, 8.72, 12.162], [8.202, 1.289, 9.074], [4.529, 3.648, 10.262], [1.189, 4.68, 8.065], [5.832, 3.13, 6.406], [1.879, 0.507, 12.388], [2.469, 7.542, 7.445], [9.342, 5.638, 5.517], [1.356, 5.82, 10.969], [3.244, 0.884, 13.158], [9.357, 4.074, 5.964], [6.7, 7.83, 8.43], [0.802, 9.751, 7.444], [1.134, 6.861, 9.739], [0.252, 5.694, 8.926], [4.373, 0.968, 5.866], [9.897, 6.681, 7.925], [2.63, 5.498, 5.982], [7.429, 7.536, 11.017], [3.447, 0.871, 8.867], [8.061, 1.699, 12.369], [0.881, 9.905, 10.049], [5.976, 1.771, 11.164], [8.181, 7.097, 13.667], [7.42, 2.819, 6.686], [1.883, 1.278, 8.684], [1.911, 7.59, 14.665], [0.444, 3.66, 5.876], [4.423, 2.023, 8.302], [1.805, 4.212, 6.608], [0.62, 0.262, 8.684], [7.651, 9.576, 12.651], [3.784, 10.035, 8.006], [9.432, 7.019, 6.385], [6.34, 7.835, 6.852], [4.339, 10.189, 12.818], [0.093, 4.866, 10.376], [6.174, 7.592, 9.992], [1.21, 6.149, 12.529], [8.34, 2.939, 5.278], [7.462, 1.465, 7.619], [5.733, 7.926, 13.01], [3.721, 0.944, 10.426], [4.478, 2.242, 11.054], [7.361, 7.932, 12.638], [1.847, 7.582, 13.12], [3.541, 6.37, 7.03], [8.438, 3.956, 7.362], [7.915, 0.084, 10.145], [2.795, 9.296, 5.708], [7.261, 2.765, 11.395], [5.598, 9.187, 6.288], [9.904, 0.183, 11.976], [0.24, 7.899, 5.841], [0.816, 10.042, 11.656], [7.122, 2.316, 22.769], [8.225, 2.414, 19.007], [9.463, 4.086, 19.395], [0.646, 7.852, 20.25], [7.122, 9.317, 22.77], [3.283, 0.562, 23.266], [0.658, 0.384, 20.5], [0.618, 5.811, 24.361], [7.166, 0.564, 24.726], [9.65, 5.813, 22.967], [9.649, 2.313, 22.969], [7.052, 9.512, 20.701], [1.913, 4.062, 24.737], [0.618, 2.311, 24.362], [0.407, 3.98, 20.88], [5.745, 0.569, 21.081], [4.06, 0.795, 17.325], [7.165, 4.064, 24.724], [5.873, 2.311, 24.356], [5.401, 2.602, 19.565], [8.536, 4.062, 23.254], [1.452, 2.175, 20.609], [4.431, 0.674, 19.513], [7.365, 9.13, 17.584], [-0.528, 0.562, 24.782], [7.998, 4.066, 21.07], [2.98, 5.953, 18.938], [4.726, 0.561, 24.787], [8.164, 5.792, 19.149], [0.843, 0.657, 16.894], [0.619, 9.311, 24.362], [-0.529, 4.063, 24.783], [1.872, 5.815, 22.78], [3.751, 3.667, 17.146], [6.956, 5.982, 20.713], [3.007, 4.148, 20.951], [4.453, 7.463, 19.192], [9.648, 9.311, 22.971], [3.039, 7.448, 21.14], [3.102, 0.637, 21.145], [4.396, 9.312, 22.974], [5.872, 5.81, 24.355], [1.913, 0.565, 24.738], [4.725, 7.56, 24.787], [4.021, 4.03, 19.125], [8.536, 0.562, 23.254], [5.848, 7.768, 20.611], [1.871, 2.316, 22.779], [7.123, 5.816, 22.769], [7.11, 2.152, 20.633], [9.294, 3.984, 17.271], [1.913, 7.564, 24.736], [3.285, 7.561, 23.264], [8.365, 7.494, 21.109], [9.44, 7.398, 19.209], [4.725, 4.061, 24.787], [7.165, 7.563, 24.724], [8.294, 0.595, 21.182], [1.687, 5.853, 20.562], [1.899, 9.357, 20.691], [-0.529, 7.56, 24.784], [4.396, 2.312, 22.974], [0.23, 5.732, 19.067], [5.873, 9.31, 24.356], [8.536, 7.562, 23.254], [8.874, 7.75, 17.296], [3.15, 1.149, 14.715], [8.441, 9.212, 19.257], [4.397, 5.811, 22.972], [3.283, 4.061, 23.266], [1.871, 9.318, 22.78], [2.85, 2.183, 19.106], [3.405, 9.283, 19.27], [6.369, 1.128, 14.699], [9.628, 1.981, 17.052], [1.24, 3.019, 16.111], [8.108, 0.178, 16.674], [4.769, 5.201, 13.261], [5.698, 7.766, 17.671], [6.108, -0.39, 18.89], [0.273, 2.508, 18.78], [-0.433, 9.17, 15.027], [1.419, 5.744, 16.549], [3.257, 7.81, 12.286], [2.594, 1.878, 16.75], [7.235, 5.666, 16.401], [5.413, 5.445, 19.564], [9.402, 4.549, 13.36], [9.07, 2.237, 15.298]]}, "run_times": ["melt and quench of 2 cells with the learned potential PET-MAD, 64 runs (161 atoms): 2,244 to 7,553 s each on 4 vCPUs (AMD EPYC, Intel Xeon).", "r²SCAN relaxation, 122 runs (161 atoms): 326 to 2,683 s each on 16 vCPUs (AMD EPYC, Intel Xeon).", "HSE06 single point, 2 runs (161 atoms): 611 to 837 s each on 16 vCPUs (AMD EPYC)."]}